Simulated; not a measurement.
{"formula": "Rb3AuTe2", "space_group": "R-3c", "property": "band gap under pressure", "method": {"name": "r²SCAN+rVV10, from cells of slightly less and more volume with the shape and atoms relaxed, at 0 K", "program": "dft", "known_error": "In our tests of r²SCAN on nine mostly stiff crystals without moments, the gap's dE/d ln V was on average 1.0 eV from the measured one and its dE/dP 7 meV per GPa, though a soft crystal's error per GPa can be many times that."}, "notes": ["The slopes leave out spin–orbit coupling, which can change them.", "The remaining notes are on the crystal's structure and ground state.", "The gap in r²SCAN+rVV10 is typically 20 to 30% too narrow, by our tests.", "With spin–orbit coupling a gap in r²SCAN+rVV10 is usually too narrow, so it needn't be nearer the real one than the gap without."], "structure": {"cell": {"a": 9.839, "c": 19.307}, "sites": [["Rb", "18e", 0.2979, 0, 0.25], ["Au", "6b", 0, 0, 0], ["Te", "12c", 0, 0, 0.1346]], "relaxed_in": "r²SCAN+rVV10", "starting_structure": "a calculated one from the Alexandria database"}, "values": {"gap_slope_with_pressure_meV_per_GPa": 148, "gap_slope_with_log_volume_eV": -2.22, "least_direct_gap_slope_with_log_volume_eV": -1.75, "hydrostatic_bulk_modulus_GPa": 15.0}, "ground_state": {"method": "r²SCAN+rVV10", "program": "dft", "energy_above_hull_meV_per_atom": 0, "band_gap_eV": 2.4, "band_gap_with_spin_orbit_eV": 2.18, "magnetic_order": "none"}, "notes_on_the_results": {"notes": ["With 2% less and more volume (steps of 0.02 in ln V), and the shape and atoms relaxed, the pressure changes by +0.31 and −0.29 GPa, which is a bulk modulus of 15.0 GPa. Each 1% of volume changes a by 0.32% and c by 0.37%.", "The r²SCAN+rVV10 gap changes by +44 meV when squeezed and by −45 meV when stretched, so dE/d ln V is −2.22 eV and dE/dP is 148.1 meV per GPa.", "The least direct gap changes by +35 meV when squeezed and by −35 meV when stretched, so its dE/d ln V is −1.75 eV and its dE/dP is 116.7 meV per GPa."]}, "run_times": {"this_property": ["r²SCAN+rVV10 relaxation in a fixed cell, 5 runs (12 atoms, 80 k-points): from 5 s (1 step) to 16 s (4 steps) on 16 vCPUs, summing to 48 s.", "r²SCAN+rVV10 single point with band energies, 3 runs (12 atoms, 3×3×3 k-mesh, bands at 24 k-points): 6 to 8 s each on 16 vCPUs, summing to 20 s.", "Together these used 18 vCPU-minutes."]}}